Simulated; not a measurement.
{"formula": "FeSbO4", "space_group": "Cmmm", "property": "phonon spectrum", "method": {"name": "harmonic phonons by finite displacements in r²SCAN+U", "program": "The DFT code for the forces and phonopy 4.13 for the dynamical matrices, with our own scripts for the force constants, their interpolation and the sums", "known_error": "In our tests of r²SCAN on magnetic insulators, mostly with a U, the highest optical frequency at Γ, without any longitudinal shift, was typically 1% from the measured one and at worst 35% (17 crystals), and the entropy, which lacks the spins' part, up to 22% too low (4). Those tests had phonopy's usual interpolation, and not this one, which hasn't been tested against measurement. It's least sure for the softest sound waves, which it can make too stiff or too soft, and so for the displacements, above all in layers, chains or molecules."}, "notes": ["The force constants are from frozen waves at 10 distinct wavevectors, on a superlattice that is at least 9 Å across.", "Its magnetic state has less symmetry than its space group, as has any distortion that comes with it, which can split modes, and where it makes two kinds of one named point, the softer is listed.", "The LO–TO splitting is from Born charges and ε∞ found by perturbation theory with PBEsol+U, on the crystal as relaxed in PBEsol+U, with a U of 3.5 eV on Fe, so the longitudinal modes and the highest frequency are less sure than the rest.", "The optical frequencies at Γ are without the shift of the longitudinal modes.", "On a superlattice under 10 Å across the displacements may be off by 5% or more, since it has few of the long waves on which they rest.", "The sums over the modes are given whether or not the crystal survives to each temperature, and leave out anharmonicity, thermal expansion and the spins' part.", "An instability between the calculated wavevectors could be missed, as could a weak one to a uniform strain.", "The Debye temperature is that of a Debye spectrum with the same mean frequency, and can lie far from the usual one, which rests on the sound waves.", "Wavevectors q are in the reciprocal axes of the conventional cell.", "The values leave out spin–orbit coupling.", "The remaining notes are on the crystal's structure and ground state.", "In our tests on oxides, the gap in r²SCAN with a U missed measured ones by 0.5 eV on average, and was about as often too wide as too narrow.", "r²SCAN+U can choose the wrong magnetic order, or give one to a crystal that really has none."], "values": {"has_imaginary_modes": false, "highest_frequency_cm-1": 790, "optical_frequencies_at_gamma_cm-1": [134, 172, 246, 261, 294, 362, 403, 411, 411, 501, 559, 565, 618, 628, 759], "highest_longitudinal_frequency_at_gamma_cm-1": 765, "frequencies_at_zone_boundary_cm-1": {"q = (1, 0, 0)": [91, 103, 117, 157, 231, 245, 253, 314, 352, 418, 418, 443, 505, 533, 583, 619, 710, 776], "q = (1, 0, 1/2)": [102, 155, 217, 220, 259, 260, 267, 284, 343, 353, 486, 515, 519, 522, 582, 614, 693, 719], "q = (1/2, 1/2, 0)": [112, 146, 149, 173, 194, 247, 268, 288, 380, 387, 399, 434, 511, 543, 594, 607, 736, 785], "q = (1/2, 1/2, 1/2)": [125, 167, 174, 178, 263, 281, 285, 291, 353, 381, 479, 493, 503, 570, 610, 667, 671, 694], "q = (0, 0, 1/2)": [145, 176, 200, 202, 280, 289, 294, 311, 334, 336, 486, 522, 566, 570, 600, 619, 673, 704]}, "dispersion_cm-1": {"(ζ, 0, 0)": {"ζ = 0": [0, 0, 0, 134, 172, 246, 294, 323, 391, 403, 411, 411, 501, 559, 565, 628, 759, 765], "ζ = 1/4*": [38, 55, 112, 152, 168, 251, 296, 309, 387, 396, 397, 429, 502, 556, 570, 623, 742, 783], "ζ = 1/2*": [72, 97, 160, 185, 188, 257, 267, 301, 379, 389, 396, 443, 503, 547, 579, 614, 729, 790], "ζ = 3/4*": [95, 116, 144, 155, 217, 252, 257, 309, 361, 407, 407, 446, 504, 538, 583, 614, 717, 782], "ζ = 1": [91, 103, 117, 157, 231, 245, 253, 314, 352, 418, 418, 443, 505, 533, 583, 619, 710, 776]}, "(0, ζ, 0)": {"ζ = 0": [0, 0, 0, 134, 172, 261, 292, 355, 362, 403, 411, 411, 501, 559, 618, 628, 692, 759], "ζ = 1/4*": [36, 50, 85, 150, 169, 265, 274, 354, 355, 409, 411, 415, 503, 555, 618, 619, 700, 762], "ζ = 1/2*": [66, 91, 155, 161, 186, 224, 270, 338, 354, 413, 417, 425, 506, 545, 602, 619, 711, 768], "ζ = 3/4*": [85, 113, 142, 157, 216, 222, 266, 321, 353, 416, 419, 437, 506, 537, 589, 619, 712, 773], "ζ = 1": [91, 103, 117, 157, 231, 245, 253, 314, 352, 418, 418, 443, 505, 533, 583, 619, 710, 776]}, "(0, 0, ζ)": {"ζ = 0": [0, 0, 0, 134, 172, 246, 261, 294, 362, 403, 411, 501, 541, 565, 618, 628, 666, 759], "ζ = 1/8*": [55, 59, 115, 153, 207, 249, 255, 285, 351, 397, 424, 512, 545, 560, 617, 621, 673, 753], "ζ = 1/4*": [100, 110, 198, 217, 242, 246, 270, 274, 323, 378, 452, 534, 550, 553, 612, 615, 679, 736], "ζ = 3/8*": [132, 151, 218, 223, 251, 275, 295, 298, 326, 346, 476, 529, 559, 563, 605, 617, 676, 715], "ζ = 1/2": [145, 176, 200, 202, 280, 289, 294, 311, 334, 336, 486, 522, 566, 570, 600, 619, 673, 704]}}, "density_of_states": {"bin_width_cm-1": 40, "percent_of_modes": [0, 1, 4, 7, 8, 6, 11, 9, 7, 3, 3, 5, 6, 7, 6, 5, 3, 5, 3, 2]}, "mean_frequency_cm-1": 392, "mean_frequency_by_element_cm-1": {"Fe": 247, "Sb": 237, "O": 468}, "debye_temperature_of_the_mean_frequency_K": 753, "widest_gap_cm-1": 0, "zero_point_energy_meV_per_atom": 73.0, "vibrational_free_energy_meV_per_atom": {"50 K": 73, "100 K": 72, "200 K": 65, "298 K": 52, "600 K": -25, "1000 K": -181}, "vibrational_entropy_J_per_K_mol_atoms": {"50 K": 0.6, "100 K": 3.2, "200 K": 10.1, "298 K": 16.5, "600 K": 31.2, "1000 K": 43.2}, "isochoric_heat_capacity_J_per_K_mol_atoms": {"50 K": 1.7, "100 K": 6.3, "200 K": 13.9, "298 K": 18.3, "600 K": 22.9, "1000 K": 24.1}, "isochoric_specific_heat_at_298_K_J_per_g_K": 0.454, "mean_on_site_force_constant_N_per_m": {"Fe": 236, "Sb": 554, "O": 235}, "rms_displacement_along_one_axis_at_298_K_Å": {"Fe": 0.062, "Sb": 0.052, "O": 0.072}, "rms_displacement_along_one_axis_at_0_K_Å": {"Fe": 0.038, "Sb": 0.028, "O": 0.053}, "rms_displacement_by_axis_at_298_K_Å": {"Fe": {"a": 0.064, "b": 0.067, "c": 0.056}, "Sb": {"a": 0.05, "b": 0.06, "c": 0.045}, "O": {"a": 0.073, "b": 0.078, "c": 0.063}}}, "structure": {"cell": {"a": 6.452, "b": 6.693, "c": 3.091}, "sites": [["Fe", "2a", 0, 0, 0], ["Sb", "2c", 0.5, 0, 0.5], ["O", "4h", 0.1968, 0, 0.5], ["O", "4i", 0, 0.3075, 0]], "relaxed_in": "r²SCAN+U (U = 2.5 eV on Fe)", "starting_structure": "a calculated one from the Materials Project"}, "ground_state": {"method": "r²SCAN+U", "program": "dft", "energy_above_hull_meV_per_atom": 0, "magnetic_order": "antiferromagnetic"}, "notes_on_the_results": {"notes": ["For the interpolation, each force constant, apart from the dipoles' part, which is summed by Ewald's method, is shared among its pair's periodic images, with weights that fall as the seventh power of their distance, and the shares are then adjusted to meet Born and Huang's conditions of rotational invariance and zero stress. That leaves the modes at the superlattice's own wavevectors as they were calculated.", "The zone's boundary is listed only where a wave doubles the cell. The softest mode there has 57% of its kinetic energy on Sb, 27% on Fe and 16% on O, and moves the atoms mostly along a.", "The spectrum has no gap wider than 6 cm⁻¹.", "The forces are those of its calculated antiferromagnetic order at 0 K.", "The dispersion's lines are in the reciprocal axes of the conventional cell, and run from Γ up to the wave that doubles the primitive cell. A point with * is interpolated, which is least sure for the lowest branches, and can make a real mode imaginary, or an imaginary one real. At ζ = 0 the longitudinal modes have their shift for that direction. On a superlattice under 10 Å across, a low mode with * can be off by half or more, as one was in our test of HfVGe. The moments make some equivalent directions unlike. Each line is only one of those, and its indices don't say which."]}, "run_times": {"this_property": ["r²SCAN+U single point, 79 runs (spin-polarised): from 9 s (12 atoms, 192 k-points) to 44 s (24 atoms, 96 k-points) on 16 vCPUs (AMD EPYC), summing to 31 min.", "PBEsol+U single point, 2 runs (12 atoms, spin-polarised): 9 s (64 k-points) and 12 s (288 k-points) on 4 vCPUs.", "PBEsol+U relaxation (12 atoms, 64 k-points, spin-polarised, 6 steps): 7 s on 4 vCPUs (AMD EPYC 9R45).", "PBEsol+U single point with band energies (12 atoms, 288 k-points, bands at 133 k-points, spin-polarised): 12 s on 16 vCPUs (AMD EPYC).", "PBEsol+U single point with band energies (12 atoms, 288 k-points, bands at 13 k-points, spin-polarised): 14 s on 4 vCPUs (Intel Xeon 6975P-C).", "PBEsol+U DFPT permittivity and Born charges with their ground state (12 atoms, 120 k-points, 480-point k-mesh for the field's response in a reduced basis, 800-point k-mesh for the sum of the electric susceptibility, spin-polarised): 5.7 min on 16 vCPUs (Intel Xeon).", "phonopy, phonon spectrum and thermal properties from given force constants (6 atoms): 2 s on 4 vCPUs (AMD EPYC).", "phonopy, phonon spectrum and thermal properties from given force constants (6 atoms): 10 s on 1 vCPU (Intel Xeon).", "phonopy, phonon density of states from given force constants (6 atoms): 4 s on 1 vCPU (Intel Xeon).", "phonopy, phonon dispersion from given force constants (6 atoms): 1 s on 1 vCPU (Intel Xeon).", "Together these used 9.8 vCPU-hours."]}}